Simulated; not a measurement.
{"fragment": "HCl", "formula": "HCl", "covered_by": "Cl*, 9 in the cell, or 8.1 a nm²", "face": "CoSi₂(111)", "about": "Part of a network of reactions for the thermal atomic layer deposition of CoSi2 on itself. The slab was cut from the crystal at rev-vdW-DF2's lattice (a = 5.349 Å), and is 10.7 Å thick, with its lowest 50% of atoms held and Si outermost. In rev-vdW-DF2 it had the lowest surface energy of 18 endings of 9 low-index faces that aren't polar, each in its smallest cell, at chemical potentials midway between those of the film's equilibria with its two neighbouring solids. In rev-vdW-DF2's tests of this slab with Cl, CO and an adatom, a finer k-mesh than the energies' moved an energy of adsorption by up to 0.02 eV (1.6%), a wider cell (where the site was the same) by 0.01 eV (1.2%), and more held layers by 0.09 eV (7.5%), where the percentages are of those energies' mean size.", "method": "Plane-wave PAW DFT in our DFT code. rev-vdW-DF2 made the structures and vibrations, from starts that learned potentials proposed, and r²SCAN+rVV10, optB88-vdW and RPBE are single points on those structures. optB88-vdW is close kin to rev-vdW-DF2, so their agreement shows little. RPBE has no dispersion, so it binds large fragments too weakly, to the slab and to each other. A star marks what is adsorbed. Energies are electronic, with no zero-point energy unless they say so. PET-MAD ran with D3 dispersion. The slab is Co36Si72, with its lowest 54 atoms held, in a cell of 1.12 nm² by 30 Å, with a dipole correction. Its k-mesh is 2×2 shifted for structures and 3×3 shifted for energies, which are extrapolated from a Gaussian smearing of 0.2 eV. Each energy had a search for lower electronic states. rev-vdW-DF2's also tested for a magnet, and the other methods have spin only where it found one. In a bond or a structure the slab's atoms are marked (s) and the layer's (l), and z is from the slab's highest atom under the layer alone. Atoms count as bonded within 1.22 times the sum of their covalent radii plus 0.1 Å, and hollows of different stacking aren't told apart. Wavenumbers are with the slab held still, so by the reduced mass the stretch of a bond to one of its atoms is too low, by up to about half where that atom is much the lighter. The layer is held still too, so the stretch of a heavy atom's bond to one of its light atoms can be several times too low. The layer's copies are spectators, and whatever the equation names is added to them. Every structure has that same count, which stay whole on the slab but are arranged anew, and its energy is taken against the layer alone, as its own search arranged it, which needn't be the lowest way. What is added can squeeze the spectators into the rest of a small cell, which can cost more than on a wide face at this coverage. Only a metal atom that is added, bare or in a complex, may bond to spectators, and not if one of its ligands is their like. Any other bond to one counts as another species, and so as another step. Whether such a layer would form, or last at a process's temperature, isn't tested here.", "the_layer_alone_in_rev-vdW-DF2": {"copies_by_their_bonds": {"Cl to 1 Si": 9}, "it_rebuilds_the_face": "It moves atoms of the slab by up to about 0.9 Å."}, "known_errors": ["Against 9 binding energies of H, O and small molecules on Ru, Rh and Ir, derived from measurements, the mean absolute error was 0.33 eV (29% of the mean size) in rev-vdW-DF2, 0.49 (43%) in r²SCAN+rVV10, 0.33 (29%) in optB88-vdW and 0.29 (25%) in RPBE. In rev-vdW-DF2, all of them were too strong. RPBE's error is mostly that of NH₃ and two alkanes, which it binds too weakly or not at all. In rev-vdW-DF2, 7 differences between them of over 0.2 eV (0.61 on average) were 25% off, and 100% had the right sign. So rev-vdW-DF2 missed our pass mark (0.2 eV and 25%, with differences under 50% off and 85% right in sign). Trends between faces are barely tested. No measured case had a halogen, a precursor or a large ligand, or was on Mo or a compound.", "That check is of clean faces. Among spectators only two values were checked, water's binding among O on Ru and CO's barrier to burning among O on Rh (with 0.44 of a layer, against the measured 0.5), and the mean absolute error was 0.18 eV (20% of the mean size) in rev-vdW-DF2, 0.33 (37%) in r²SCAN+rVV10, 0.18 (21%) in optB88-vdW and 0.27 (30%) in RPBE. These are too few for a pass.", "A lower arrangement may exist. A fragment that is no step's reactant has seldom had such a start.", "Of 161 random states and tops on covered faces, a search twice as long from another seed found one lower by over 0.1 eV for 29 (18%), by 1.12 eV at most, and only a higher one for 25. It found one for 1 of the 2 that had none.", "In 14 random cases with no spin in the narrower cells, VASP's r²SCAN+rVV10 gave the saddles' heights over their two ends within 0.008 eV of this program's on average (1.0% of their mean size), and 0.04 eV at worst."], "search": "The learned potential PET-MAD relaxed 56 starts, and then 32 changes to the lowest. Some were set aside, as a spectator rose out of contact with the slab (1 start). Another learned potential relaxed the lowest again. DFT relaxed 3 of the proposed structures.", "reaction": "HCl(g) → HCl*", "its_energy_eV": {"covered": {"rev-vdW-DF2": -0.14, "r²SCAN+rVV10": -0.16, "optB88-vdW": -0.18, "RPBE": 0.04, "range": "0.22 eV, 169% of their mean size (0.04 eV without RPBE)", "signs": "differ, but only by RPBE's"}, "clean": {"rev-vdW-DF2": -0.22, "r²SCAN+rVV10": -0.22, "optB88-vdW": -0.25, "RPBE": 0.0}}, "rise_from_the_clean_face_eV": {"rev-vdW-DF2": 0.08, "r²SCAN+rVV10": 0.06, "optB88-vdW": 0.07, "RPBE": 0.04, "range": "0.04 eV, of values near zero (0.02 eV without RPBE)", "signs": "agree"}, "in_rev-vdW-DF2": {"bonded": "it lies clear of the slab", "bonded_on_the_clean_face": "no bond to the slab", "bonds_to_the_slab_Å": "none, and the nearest contact is 4.35 Å", "own_bonds_Å": {"Cl1–H2": 1.29}, "bader_charge_e": -0.01, "bader_charges_e": {"Cl1": -0.29, "H2": 0.28}, "work_function_eV": {"the_layer_alone": 5.96, "with_it": 6.32}, "wavenumbers_cm-1": "24 25 52 110 134 2804", "to_the_nearest_spectators_Å": ["H2–Cl(l) 2.73", "H2–Cl(l) 2.87", "Cl1–Cl(l) 3.76"], "structure_Å": "Cl1 0.00 0.00 5.13; H2 0.06 -0.22 3.86; Cl(l) 0.00 -2.27 2.06; Cl(l) 1.91 1.04 2.06; Cl(l) -1.90 1.04 2.06"}, "notes_on_the_results": {"doubts": ["HCl*, with the layer, moves an atom of the slab by about 0.93 Å, so it doesn't simply lie on the face as that was cut."]}, "run_times": ["a search for a fragment's layers with the learned potential PET-MAD (126 atoms): 2,509 s on 16 vCPUs (AMD EPYC).", "anneals by molecular dynamics, and relaxations with a learned potential, and not DFT (117 atoms): 111 s on one shared H100.", "relaxations with a learned potential, and not DFT, 2 runs (117 to 119 atoms): 1 s each on one shared H100.", "rev-vdW-DF2 relaxation of a slab in our DFT code, 5 runs (117 to 119 atoms): 76 to 327 s each on 16 vCPUs (AMD EPYC, Intel Xeon).", "rev-vdW-DF2 single point on a slab in our DFT code, with a search for lower electronic states, 4 runs (117 to 119 atoms): 38 to 886 s each on 16 vCPUs (AMD EPYC, Intel Xeon).", "a search for a fragment's poses with the learned potential PET-MAD (110 atoms): 267 s on 16 vCPUs (AMD EPYC).", "a search for a fragment's poses among spectators with the learned potential PET-MAD (119 atoms): 272 s on 16 vCPUs (AMD EPYC).", "r²SCAN+rVV10 single point on a slab in our DFT code, with a search for lower electronic states, 2 runs (117 to 119 atoms): 445 to 446 s each on 16 vCPUs (Intel Xeon).", "optB88-vdW single point on a slab in our DFT code, with a search for lower electronic states, 2 runs (117 to 119 atoms): 78 to 86 s each on 16 vCPUs (AMD EPYC, Intel Xeon).", "RPBE single point on a slab in our DFT code, with a search for lower electronic states, 2 runs (117 to 119 atoms): 84 to 162 s each on 16 vCPUs (Intel Xeon).", "rev-vdW-DF2 force constants of an adsorbate by finite differences in our DFT code (119 atoms): 1,306 s on 16 vCPUs (Intel Xeon)."]}